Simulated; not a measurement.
{"formula": "Y2GeTaN5", "space_group": "Cmc2_1", "property": "Bader charges", "method": {"name": "r²SCAN, with Bader's analysis of the density", "program": "our DFT code", "known_error": "In our tests on over 100 crystals, our DFT code's and VASP's mean charges of an element differed by 0.01 e in the median, and by about 0.3 e at most, in perchlorates, where our DFT code's match a calculation with all the electrons."}, "notes": ["Sites are numbered by element in the order of the structure's list, and are given only where an element's atoms differ by 0.05 e or more.", "A Bader charge is not an oxidation state: in a salt it's usually smaller, and in an alloy it also counts how the atoms share the space.", "Our own script averages the atoms' charges, and gives any maximum of the density on a bond between two like atoms of a non-metal or metalloid to those atoms.", "The values leave out spin–orbit coupling."], "structure": {"cell": {"a": 3.16, "b": 13.604, "c": 10.119}, "sites": [["Y", "4a", 0, 0.1177, 0], ["Y", "4a", 0, 0.1297, 0.4322], ["Ge", "4a", 0, 0.4918, 0.2387], ["Ta", "4a", 0, 0.2249, 0.7072], ["N", "4a", 0, 0.0587, 0.6672], ["N", "4a", 0, 0.2854, 0.0694], ["N", "4a", 0, 0.2959, 0.342], ["N", "4a", 0, 0.3705, 0.7017], ["N", "4a", 0, 0.4998, 0.4209]], "relaxed_in": "r²SCAN", "starting_structure": "a calculated one from the Alexandria database"}, "values": {"mean_charges_e": {"Y": 2.04, "Ge": 2.02, "Ta": 2.56, "N": -1.73}, "charges_of_unlike_sites_e": {"N1": -1.66, "N2": -1.73, "N3": -1.74, "N4": -1.75, "N5": -1.77}, "mean_basin_volumes_Å3": {"Y": 12.3, "Ge": 8.4, "Ta": 9.9, "N": 13.1}}, "ground_state": {"method": "r²SCAN", "program": "our DFT code", "energy_above_hull_meV_per_atom": 0, "magnetic_order": "none"}, "notes_on_the_results": {"notes": ["The remaining notes are on the crystal's structure and ground state.", "At its size, the gap in r²SCAN is typically 20 to 40% too narrow, by our tests, and can be under half the real one."]}, "run_times": {"this_property": ["Our DFT code, r²SCAN single point with Bader charges (18 atoms, 180 k-points): 48 s on 4 vCPUs (AMD EPYC)."]}}